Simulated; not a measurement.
{"formula": "Bi4Ti3O12", "space_group": "I4/mmm", "property": "electronic permittivity and Born charges", "method": {"name": "HSE06 perturbation theory, with the ions held, on the structure from r²SCAN", "program": "dft", "known_error": "In our tests of HSE06 on 19 crystals without moments, the electronic permittivity was typically 2% from the measured one, and at worst 35% too low."}, "notes": ["The indices and the reflectance, at normal incidence, hold well below the gap and above the vibrations, and the polarisability is by Clausius and Mossotti's relation. A single permittivity is a mean over directions, and the single index and the reflectance follow from the mean electronic permittivity. The principal indices are listed lowest first, and the birefringence is their spread.", "Tensors have x along a and y in the plane of a and b, and a Born tensor is that of the atom at its site's listed position, with a row for each direction of the field. An element's sites are numbered in the structure's order.", "The values leave out spin–orbit coupling.", "The remaining notes are on the crystal's structure and ground state.", "The gap in r²SCAN is typically 20 to 30% too narrow, by our tests.", "With spin–orbit coupling a gap in r²SCAN is usually too narrow, so it needn't be nearer the real one than the gap without."], "caution": "Some of these results are doubtful; see the notes after them.", "structure": {"cell": {"a": 3.811, "c": 32.764}, "sites": [["Bi", "4e", 0, 0, 0.2886], ["Bi", "4e", 0, 0, 0.4332], ["Ti", "2a", 0, 0, 0], ["Ti", "4e", 0, 0, 0.128], ["O", "4c", 0, 0.5, 0], ["O", "4d", 0, 0.5, 0.25], ["O", "4e", 0, 0, 0.0598], ["O", "4e", 0, 0, 0.1822], ["O", "8g", 0, 0.5, 0.1156]], "relaxed_in": "r²SCAN", "starting_structure": "a calculated one from the Materials Project"}, "values": {"electronic_permittivity": 6.36, "refractive_index": 2.52, "principal_refractive_indices": [2.441, 2.562, 2.562], "birefringence": 0.121, "reflectance_below_the_gap": 0.187, "electronic_polarisability_Å3_per_formula_unit": 36.4, "electronic_permittivity_tensor": [[6.56, 0, 0], [0, 6.56, 0], [0, 0, 5.96]], "born_charges_e": [{"site": "Bi1", "mean": 4.88, "tensor": [[5.13, 0, 0], [0, 5.13, 0], [0, 0, 4.39]]}, {"site": "Bi2", "mean": 5.44, "tensor": [[5.9, 0, 0], [0, 5.9, 0], [0, 0, 4.53]]}, {"site": "Ti1", "mean": 6.36, "tensor": [[6.91, 0, 0], [0, 6.91, 0], [0, 0, 5.27]]}, {"site": "Ti2", "mean": 5.76, "tensor": [[5.54, 0, 0], [0, 5.54, 0], [0, 0, 6.2]]}, {"site": "O1", "mean": -3.46, "tensor": [[-2.35, 0, 0], [0, -5.81, 0], [0, 0, -2.21]]}, {"site": "O2", "mean": -3.0, "tensor": [[-3.11, 0, 0], [0, -3.11, 0], [0, 0, -2.79]]}, {"site": "O3", "mean": -3.41, "tensor": [[-3.25, 0, 0], [0, -3.25, 0], [0, 0, -3.73]]}, {"site": "O4", "mean": -3.02, "tensor": [[-2.18, 0, 0], [0, -2.18, 0], [0, 0, -4.7]]}, {"site": "O5", "mean": -3.19, "tensor": [[-2.67, 0, 0], [0, -4.72, 0], [0, 0, -2.16]]}]}, "measured": ["Measured on Bi4Ti3O12 (phase not stated): refractive index 2.6725 (at 589 nm)."], "ground_state": {"method": "r²SCAN", "program": "dft", "energy_above_hull_meV_per_atom": 58, "magnetic_order": "none"}, "notes_on_the_results": {"notes": ["The field's k-mesh was a little too coarse. So the response is corrected by two thirds of the change that r²SCAN shows from that mesh to a converged one, since HSE06's electronic permittivity changed by about that share in our tests. Uncorrected, its mean is 6.29.", "The structure's stability wasn't tested in HSE06. In r²SCAN a vibration at Γ is imaginary, at 173i cm⁻¹.", "The remaining notes are on the crystal's structure and ground state.", "The crystal lies 58 meV per atom above another structure of this formula, one from the Materials Project in space group Pc."]}, "run_times": {"this_property": ["HSE06 single point (19 atoms, 25 k-points): 56 s on 16 vCPUs (Intel Xeon).", "HSE06 DFPT permittivity and Born charges with their ground state (19 atoms, 25 k-points): 4.9 min on 16 vCPUs (AMD EPYC).", "r²SCAN DFPT permittivity and Born charges with their ground state, 2 runs (19 atoms): 63 s (25 k-points) and 5.3 min (81 k-points, 400-point k-mesh for the field's response in a reduced basis) on 16 vCPUs.", "Together these used 3.3 vCPU-hours."]}}